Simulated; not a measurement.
{"formula": "SrCuTaS4", "space_group": "P2_1/m", "property": "band gap under pressure", "method": {"name": "r²SCAN+rVV10, from cells of slightly less and more volume with the shape and atoms relaxed, at 0 K", "program": "dft", "known_error": "In our tests of r²SCAN on nine mostly stiff crystals without moments, the gap's dE/d ln V was on average 1.0 eV from the measured one and its dE/dP 7 meV per GPa, though a soft crystal's error per GPa can be many times that."}, "notes": ["The slopes leave out spin–orbit coupling, which can change them.", "The remaining notes are on the crystal's structure and ground state.", "r²SCAN+rVV10 puts Cu's and Ag's filled d levels too high, so such a compound's gap is typically 0.6 to 1.1 eV too narrow, and can close."], "structure": {"cell": {"a": 5.682, "b": 7.841, "c": 7.777, "beta": 100.26}, "sites": [["Sr", "2e", 0.1874, 0.25, 0.1058], ["Cu", "2e", 0.3026, 0.25, 0.6957], ["Ta", "2e", 0.7929, 0.25, 0.6958], ["S", "2e", 0.495, 0.25, 0.4595], ["S", "2e", 0.6158, 0.25, 0.937], ["S", "4f", 0.0515, 0.024, 0.7311]], "relaxed_in": "r²SCAN+rVV10", "starting_structure": "a calculated one from the Alexandria database"}, "values": {"gap_slope_with_pressure_meV_per_GPa": null, "gap_slope_with_log_volume_eV": null, "least_direct_gap_slope_with_log_volume_eV": 1.04, "hydrostatic_bulk_modulus_GPa": 12.7}, "ground_state": {"method": "r²SCAN+rVV10", "program": "dft", "energy_above_hull_meV_per_atom": 105, "band_gap_eV": 2.15, "band_gap_with_spin_orbit_eV": 2.12, "magnetic_order": "none"}, "notes_on_the_results": {"notes": ["With 2% less and more volume (steps of 0.02 in ln V), and the shape and atoms relaxed, the pressure changes by +0.28 and −0.23 GPa, which is a bulk modulus of 12.7 GPa. Each 1% of volume changes a by −0.02%, b by 1.22% and c by −0.25%, and the angles too.", "The r²SCAN+rVV10 gap changes by −47 meV when squeezed and by +28 meV when stretched. Those make no single slope, as the bottom of the conduction bands moves to another k-point when squeezed. The squeezed side alone gives a dE/d ln V of 2.34 eV and the stretched side 1.39, and neither counts as a result.", "The least direct gap changes by −23 meV when squeezed and by +19 meV when stretched, so its dE/d ln V is 1.04 eV and its dE/dP is −81.6 meV per GPa."]}, "run_times": {"this_property": ["r²SCAN+rVV10 relaxation in a fixed cell, 7 runs (14 atoms, 120 k-points): from 12 s (2 steps) to 30 s (5 steps) on 16 vCPUs (AMD EPYC), summing to 2.5 min.", "r²SCAN+rVV10 single point with band energies, 3 runs (14 atoms, 36 k-points): from 9 s to 10 s (both of those: bands at 58 k-points) on 16 vCPUs (AMD EPYC), summing to 29 s.", "Together these used 48 vCPU-minutes."]}}